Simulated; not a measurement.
{"formula": "Ag14AuTe", "space_group": "Amm2", "property": "plasma frequency and Fermi velocity", "method": {"name": "r²SCAN", "program": "The DFT code and BoltzTraP2 26.3.1", "known_error": "In our tests on 28 metals, its plasma frequencies missed the measured ones by 13% in the median and were mostly too high, most of all in the magnets Fe and FeSn, at 1.7 and 2.6 times the measured."}, "notes": ["BoltzTraP2 interpolated the bands from 870 irreducible k-points. The sums over the Fermi surface are at 300 K, without spin–orbit coupling. The plasma frequency is Drude's, unscreened. All electrons are taken to have one mean free path λ, which isn't calculated. Correlations that make electrons heavier are left out."], "values": {"plasma_frequency_eV": 4.68, "rms_fermi_velocity_1e5_m_per_s": 7.5, "resistivity_times_mean_free_path_1e-16_ohm_m2": 18.5, "lowest_plasma_frequency_eV": 4.18, "highest_plasma_frequency_eV": 5.05, "resistivity_times_mean_free_path_along_best_axis_1e-16_ohm_m2": 16.9, "resistivity_times_mean_free_path_along_worst_axis_1e-16_ohm_m2": 21.9}, "structure": {"cell": {"a": 9.608, "b": 5.892, "c": 10.167}, "sites": [["Ag", "2a", 0, 0, 0], ["Ag", "2a", 0, 0, 0.5004], ["Ag", "4c", 0.2413, 0, 0.1645], ["Ag", "4c", 0.2479, 0, 0.6671], ["Ag", "4d", 0, 0.2491, 0.75], ["Ag", "4e", 0.5, 0.2487, 0.0804], ["Ag", "8f", 0.2421, 0.2457, 0.9186], ["Au", "2b", 0.5, 0, 0.83], ["Te", "2b", 0.5, 0, 0.3304]], "relaxed_in": "r²SCAN", "starting_structure": "a calculated one from the Alexandria database"}, "ground_state": {"method": "r²SCAN", "program": "dft", "energy_above_hull_meV_per_atom": 63, "magnetic_order": "none"}, "notes_on_the_results": {"notes": ["The plasma frequency is 5.05 eV along a, 4.78 along b and 4.18 along c, with a root mean square of 4.68. On their own k-mesh, these sums have 0.27 states per eV and atom at the Fermi level.", "The resistivity times λ is 16.9 × 10⁻¹⁶ Ω m² along a, 17.4 along b and 21.9 along c, with a harmonic mean of 18.5."]}, "run_times": {"this_property": ["r²SCAN single point with band energies, 8 runs (16 atoms, 180 k-points): from 45 s (bands at 144 k-points) to 2.0 min (bands at 320 k-points) on 16 vCPUs (Intel Xeon), summing to 13 min.", "BoltzTraP2, band interpolation and Boltzmann transport, 4 runs (16 atoms, 5 bands): from 11 s (55 irreducible k-points) to 14 s (144 irreducible k-points) on 4 vCPUs (AMD EPYC), summing to 47 s.", "Together these used 3.5 vCPU-hours."]}}